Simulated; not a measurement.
{"formula": "Cu3Ti2Ta2O12", "space_group": "C2/m", "property": "magnetic ground state among collinear orders", "method": {"name": "r²SCAN+U (U = 3 eV on Cu and 1.4 eV on Ti)", "program": "dft", "known_error": "It can choose the wrong order, or give one to a crystal that really has none, and on three antiferromagnets of divalent Cu in our tests, r²SCAN with a U made the strongest coupling 1.3 to 1.9 times the measured one. Its competing phases and elements may have used one too. Put on one zero, their energies agreed within 0.13 meV per atom in nine of ten, but about one magnetic run in fifty ended in another state."}, "notes": ["The moments are spins alone, and a site's is that within a sphere whose radius is about 0.4 of its atom's shortest bond.", "A label such as Cu1 counts that element's sites, in the structure's order.", "The values with spin–orbit coupling rest on a further run, with no atom moved and the spins started along c. All the others leave it out.", "In our tests on ten oxides and oxychlorides of divalent Cu, the gap in r²SCAN with a U missed measured ones by 0.4 eV on average, and was from 1.0 too narrow to 0.4 too wide."], "caution": "Some of these results are doubtful; see the notes after them.", "values": {"magnetic_order": "antiferromagnetic", "kind_of_order_is_decided_in_this_method": true, "net_moment_μB_per_formula_unit": 0.0, "site_moments_μB": {"Cu1": [0.7, -0.7], "Cu2": [0.69, -0.69], "Cu3": [0.7, -0.7], "O1": [0.07, -0.07], "O2": [0.05, -0.05], "O3": [0.06, -0.06], "O4": [0.06, -0.06]}, "with_spin_orbit": {"sizes_of_spin_moments_μB": {"Cu": 0.69}}, "without_it_on_the_same_k_points": {"sizes_of_spin_moments_μB": {"Cu": 0.69}}, "list_of_orders": [{"order": "the ground state's order (spins opposed in all of the Cu1–Cu3 pairs at 3.72 Å, all of the Cu2–Cu3 pairs at 3.72 Å and all of the Cu1–Cu2 pairs at 3.72 Å)", "energy_meV_per_magnetic_atom": -4.5}, {"order": "spins opposed in all of the Cu1–Cu3 pairs at 3.72 Å, none of the Cu2–Cu3 pairs at 3.72 Å and none of the Cu1–Cu2 pairs at 3.72 Å", "energy_meV_per_magnetic_atom": -3.5}, {"order": "spins opposed in none of the Cu1–Cu3 pairs at 3.72 Å, all of the Cu2–Cu3 pairs at 3.72 Å and none of the Cu1–Cu2 pairs at 3.72 Å", "energy_meV_per_magnetic_atom": -3.5}, {"order": "parallel spins", "energy_meV_per_magnetic_atom": 0}]}, "structure": {"cell": {"a": 10.477, "b": 7.45, "c": 7.443, "beta": 134.71}, "sites": [["Cu", "2a", 0, 0, 0], ["Cu", "2b", 0, 0.5, 0], ["Cu", "2c", 0, 0, 0.5], ["Ti", "4e", 0.25, 0.25, 0], ["Ta", "4f", 0.25, 0.25, 0.5], ["O", "4i", 0.3146, 0, 0.0025], ["O", "4i", 0.3191, 0, 0.629], ["O", "8j", 0.0001, 0.1889, 0.6833], ["O", "8j", 0.189, 0.1833, 0.1889]], "relaxed_in": "r²SCAN+U (U = 3 eV on Cu and 1.4 eV on Ti)", "starting_structure": "a calculated one from the Materials Project"}, "ground_state": {"method": "r²SCAN+U", "program": "dft", "energy_above_hull_meV_per_atom": 16}, "notes_on_the_results": {"notes": ["By their coarse meshes of k-points, the list's energies can be several meV off.", "Spins are opposed in all of the Cu1–Cu3 pairs at 3.72 Å and in all of the Cu2–Cu3 pairs at 3.72 Å. The spins form alternating (011) layers, 2.2 Å apart.", "This is the lowest state found from 17 collinear starts. The list's distances and energies, per Cu, are from rougher runs with fewer k-points, on the structure relaxed from parallel spins. With the full k-points, and relaxed only where that promised a gain, this state lies 4.4 meV per Cu below parallel spins. Relaxing this order promised next to no gain, so its structure is the one to which the parallel start relaxed. The list leaves out further states, from −3.5 up.", "The electrons with a U may settle in several states, and this is the lowest that a search found in this cell."]}}